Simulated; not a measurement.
{"formula": "Hf3O3N2", "space_group": "Cm", "property": "point defect", "of": {"defect": "Al on Hf's site", "site": ["Hf", "2a", 0, 0, 0]}, "method": {"name": "DD-RSH-CAM supercell at one k-point, with the atoms held where r²SCAN left them after a search in PBEsol, and corrected for its size", "program": "VASP 6.6.1, with our DFT code for the band gap and the permittivities, and pydefect 0.10.1 for the correction", "known_error": "Four deep acceptors' levels were 0.4 to 1.2 eV deeper than measured."}, "notes": ["Charges from +1 to −1 were calculated, in a supercell of 80 atoms whose images lie 10.5 Å apart. There, at one mean-value k-point, away from Γ, VASP relaxed ten defect structures with PBEsol, and then, with r²SCAN, the best at each charge that the defect held. A relaxation stops, often at its first step in the second functional, once it is predicted to gain under 4 meV more in the first or 8 meV in the second, and that gain is counted. One that runs out of steps may have up to 50 meV left. The size correction (after Kumagai and Oba) uses a static permittivity of 12 to 22 by axis. Of three sites it is on the one that is lowest at a charge of −1, by 0.24 and 0.52 eV in PBEsol. Its other charges were started only there, and on another site its levels may differ. Of the six sites that Hf has, only three were calculated.", "Only the nearest neighbours are listed, so longer bonds may be left out.", "The remaining notes are on the crystal's structure and ground state.", "The gap in r²SCAN is typically 20 to 30% too narrow, by our tests."], "caution": "Some of these results are doubtful; see the notes after them.", "structure": {"cell": {"a": 10.465, "b": 4.037, "c": 10.541, "beta": 90.37}, "sites": [["Hf", "2a", 0, 0, 0], ["Hf", "2a", 0.0023, 0, 0.378], ["Hf", "2a", 0.0527, 0, 0.6809], ["Hf", "2a", 0.6686, 0, 0.1891], ["Hf", "2a", 0.7135, 0, 0.5004], ["Hf", "2a", 0.7164, 0, 0.8716], ["O", "2a", 0.1076, 0, 0.1846], ["O", "2a", 0.1689, 0, 0.866], ["O", "2a", 0.8147, 0, 0.3211], ["O", "2a", 0.8191, 0, 0.0563], ["O", "2a", 0.9043, 0, 0.5531], ["O", "2a", 0.9083, 0, 0.8248], ["N", "2a", 0.1591, 0, 0.5114], ["N", "2a", 0.5565, 0, 0.3553], ["N", "2a", 0.5621, 0, 0.0102], ["N", "2a", 0.6225, 0, 0.6931]], "relaxed_in": "r²SCAN", "starting_structure": "a calculated one from the Alexandria database"}, "values": {"host_band_gap_eV": 5.23, "stable_charges": [0, -1], "further_charges_may_be_stable": true, "transition_levels": [{"charges": "0/-1", "above_valence_band_eV": 0.92, "below_conduction_band_eV": 4.3}]}, "ground_state": {"method": "r²SCAN", "program": "our DFT code", "energy_above_hull_meV_per_atom": 20, "magnetic_order": "none"}, "notes_on_the_results": {"notes": ["VASP then ran DD-RSH-CAM on three of the defect's structures and on the perfect cell, with the atoms held. Those are the states that were stable in r²SCAN or might become so, and the hybrid hasn't tested any other charge. The valence-band top is the perfect cell's highest level, moved by r²SCAN's step from its k-point to the true top, and the gap of 5.2 eV is DD-RSH-CAM's by our DFT code. These values leave out spin–orbit coupling, which narrows the ground state's gap by 0.03 eV. DD-RSH-CAM's share of exact exchange falls from 100% at short range to 20% at long range, which is the inverse of the crystal's electronic permittivity, and is half way between at 0.3 Å. Where a band edge is made of d levels whose shell isn't full, DD-RSH-CAM's gap can be far too wide: by 1 to 3 eV in the monoxides from MnO to NiO (Liu et al., 2020, J. Phys.: Condens. Matter 32, 015502). In our tests it is 0.7 eV too wide in TiO₂, whose shell is empty, and in LiCoO₂, whose cobalt has no moment, it is 6.5 eV where HSE06 gives 4.2.", "As the Fermi level rises through the gap, the defect's charge goes from 0 to −1. (0/−1) lies 0.92 eV above the valence-band top and 4.30 eV below the conduction-band bottom. No positive state was found to be stable in the gap (but no starting structure put a second hole into the first one's distortion).", "Counting from the valence-band top, the study from r²SCAN's energies, in HSE06's gap of 4.4 eV, has (0/−1) at 0.48 eV. That puts (0/−1) 3.95 eV below HSE06's conduction-band bottom. That study's energy at a charge of 0 isn't plain r²SCAN's, whose self-interaction tends to spread a carrier. The trapped hole's energy is taken from its orbital, as calculated in the same structure without that carrier.", "At a charge of −1, it has 2 O at 1.83 to 1.88 Å and 2 N at 2.02 Å, where Hf had 4 O at 1.99 to 2.27 Å and 2 N at 2.12 Å (of which 2 O are now 2.54 Å away). At a charge of 0, with one unpaired electron and 71% of the atoms' spin on one N, it has 2 O at 1.82 to 1.86 Å and 2 N at 1.95 to 2.03 Å, where Hf had 4 O at 1.99 to 2.27 Å and 2 N at 2.12 Å (of which 2 O are now 2.54 to 2.59 Å away).", "At a charge of +1, DD-RSH-CAM leaves a force of 0.9 eV/Å, net of any in the perfect cell, on an atom of a localised state that misses being stable by 0.38 eV, so that state might gain up to some tenths of an eV by relaxing. With self-interaction taken out, the study in r²SCAN traps a hole 0.48 eV from the valence-band top, at a charge of 0. Methods can differ by half an eV or more on such a carrier, even on one structure.", "The remaining notes are on the crystal's structure and ground state.", "The crystal lies 20 meV per atom above another structure of this formula, one from our own calculations in space group Cmc2_1."]}, "run_times": {"this_property": ["Our DFT code, r²SCAN DFPT permittivity and Born charges with their ground state (16 atoms, 48 k-points, further k-points of its own for the field's response): 32 s on 16 vCPUs (AMD EPYC).", "Our DFT code, RPA@r²SCAN dielectric matrix at one q-point with its ground state (16 atoms, 3 k-points, 929 empty bands, 150 eV screening cutoff): 31 s on 16 vCPUs (AMD EPYC).", "Our DFT code, DD-RSH-CAM single point (16 atoms, 24 k-points): 82 s on 16 vCPUs (AMD EPYC).", "Our DFT code, DD-RSH-CAM's screened stand-in single point with band energies (16 atoms, 24 k-points, bands at 3 k-points): 1.7 min on 16 vCPUs (AMD EPYC).", "Our DFT code, r²SCAN single point (16 atoms, 48 k-points): 20 s on 4 vCPUs (AMD EPYC).", "Our DFT code, HSE06 single point with band energies (16 atoms, 24 k-points, bands at 3 k-points): 87 s on 16 vCPUs (AMD EPYC).", "Our DFT code, r²SCAN single point with band energies (16 atoms, 98 k-points, bands at 4 k-points): 25 s on 4 vCPUs (AMD EPYC).", "Our DFT code, r²SCAN DFPT Γ-point phonons, permittivity and Born charges with their ground state (16 atoms, 48 k-points, further k-points of its own for the field's response): 89 s on 16 vCPUs (AMD EPYC).", "pydefect, finite-size charge corrections, 23 runs: 1 to 3 s each on 4 vCPUs, summing to 48 s.", "Its runs, timed or not, include those on the perfect crystal, and the semilocal search for the defect's structures."]}}